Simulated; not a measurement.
{"formula": "Ag2Ga2TeSe3", "space_group": "C2", "property": "refractive index and optical absorption", "method": {"name": "r²SCAN+rVV10 by independent particles, moved to HSE06's gap, without excitons, local fields, phonons or spin–orbit coupling", "program": "dft", "known_error": "In our tests on 54 crystals with direct gaps over 1.2 eV, it missed the refractive index measured below the gap by 3% on average, while Abbe numbers were about a quarter too high, and absorption near the edge was often only half the measured."}, "notes": ["If p, d or f levels of Te form a band edge, spin–orbit coupling mixes them, which can shrink the spread between polarisations.", "The onsets share the error of HSE06's gap. In our tests on 80 compounds of Cu or Ag, HSE06 missed the measured gap by 0.35 eV on average, and was usually too narrow.", "The remaining notes are on the crystal's structure and ground state.", "r²SCAN+rVV10 puts Cu's and Ag's filled d levels too high, so such a compound's gap is typically 0.6 to 1.1 eV too narrow, and can close."], "caution": "Some of these results are doubtful; see the notes after them.", "structure": {"cell": {"a": 12.629, "b": 6.01, "c": 6.144, "beta": 117.71}, "sites": [["Ag", "4c", 0.1343, 0, 0.8754], ["Ga", "4c", 0.1276, 0.4748, 0.3867], ["Te", "2a", 0, 0.7146, 0], ["Se", "2b", 0, 0.2561, 0.5], ["Se", "4c", 0.251, 0.2306, 0.286]], "relaxed_in": "r²SCAN+rVV10", "starting_structure": "a calculated one from the Materials Project"}, "values": {"refractive_index_at_long_wavelengths": 2.78, "electronic_permittivity": 7.75, "refractive_index_at_589_nm": 3.12, "refractive_index_at_589_nm_by_polarisation": {"nearly perpendicular to the bc plane": 3.05, "along b": 3.13, "at 3° from c": 3.17}, "birefringence_at_long_wavelengths": 0.05, "birefringence_at_589_nm": 0.125, "abbe_number": null, "onset_of_direct_absorption_at_1_per_μm_eV": 1.53, "onset_above_band_gap_eV": 0.16, "onset_of_direct_absorption_at_10_per_μm_eV": 2.64, "direct_absorption_at_589_nm_per_μm": 5.1, "efficiency_of_an_ideal_solar_cell_0.5_μm_thick_by_direct_absorption_percent": 28.8}, "ground_state": {"method": "r²SCAN+rVV10", "program": "dft", "energy_above_hull_meV_per_atom": 12, "magnetic_order": "none"}, "notes_on_the_results": {"notes": ["Every transition is moved up by 0.55 eV, which makes the least direct gap 1.37 eV, as in HSE06. That is also its band gap.", "The transition across r²SCAN+rVV10's least direct gap, at Γ, is allowed: its Kane energy 2|p|²/m is 2.89 eV, as a mean over polarisations.", "Some polarisation reaches 1 per μm at 1.39 eV, and at 1.71 eV all of them do, a spread of 0.31 eV. The first polarisation lies nearly perpendicular to the bc plane and the last at 6° from c, 89° apart.", "Up to 8 eV, the mean ε₂, smoothed, has peaks of 7.4 at 3.1 eV, 6.5 at 3.9 eV, 9.4 at 5.5 eV and 9.1 at 6.3 eV.", "Light of 589 nm lies above the direct gap, so the index there is the real part of a complex one, which we haven't tested and which can change fast with the wavelength. The mean index rises by 0.2072 from 656 to 486 nm, for an Abbe number of 10.2, which doesn't count, since the crystal absorbs at or near those wavelengths.", "Sunlight (AM1.5G) offers 34.1 mA/cm² above the band gap of 1.37 eV, of which a film 500 nm thick on a mirror, with no reflection at its front, absorbs 29.3. With only the radiative loss of a perfect absorber with that gap, a film's efficiency would be 28.8%.", "Spin–orbit coupling, which is left out, narrows the least direct gap by 0.10 eV, and may move the onsets by as much."]}, "run_times": {"this_property": ["HSE06 single point with band energies (8 atoms, 75 k-points, bands at 2 k-points): 36 s on 16 vCPUs (AMD EPYC).", "r²SCAN+rVV10 single point with independent-particle optics, 2 runs (8 atoms, 180 k-points): 54 s (1 k-point for the optics, 13 empty bands) and 19 min (38 empty bands) on 4 vCPUs (AMD EPYC).", "Together these used 89 vCPU-minutes."]}}